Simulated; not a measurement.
{"material": "amorphous InGaZnO₄", "defect": "Ni in place of In", "method": "These results are calculated by density functional theory, in the hybrid HSE06 unless a key names another functional. The film is modelled by 6 periodic cells, with no surface, which were chosen from 8 for a low energy and a wide gap. First the learned potential PET-MAD-S 1.6 quenched them from the melt at about 60 K/ps, with springs to keep hot anions from pairing. r²SCAN then aged each by keeping whichever of over 100 local disturbances lowered it, and r²SCAN+rVV10 relaxed it to zero stress. Plain r²SCAN then relaxed its atoms once more. Each site is a random In atom of a cell. The film only relaxes about the defect, and isn't melted or annealed with it, so an impurity that was there during growth may be bonded otherwise. Our plane-wave PAW DFT code relaxed each charge at fixed volume and spin, first in r²SCAN (500 eV) from distorted starts and from the neighbouring charges' structures, and then in HSE06 (450 eV) from the best of those, at the k-point (¼, ¼, ¼), with Γ too for the band edges. Spin–orbit coupling and zero-point motion are left out. Charged cells have Kumagai and Oba's correction, and vertical levels that of Gake et al., both in our own code, with the film's dielectric constants from perturbation theory in r²SCAN, at Γ in one to three of its cells.", "known_error": "In our tests, mostly on vacancies, H and main-group guests in oxides and nitrides, a site's thermodynamic level in HSE06 moved by 0.05 eV in VASP at the same structures (root mean square), by 0.2 in a cell four times as large, and by 0.2 with 60% more starts, which moved a mean of six sites by 0.1. Most hardly moved, and a few by 1 eV or more. Those starts moved HSE06's vertical levels by 0.4 eV, and formation energies in both HSE06 and r²SCAN by 0.2, apart from two sites in Si₃N₄. Where we compared them, HSE06's gaps of such cells lay from about 1.5 eV under measured ones (SiO₂ and AlN) to about 1 over (Nb₂O₅), so whether a level near an edge is in a real film's gap isn't settled.", "check_against_measurements": "In HSE06, eleven vertical levels in amorphous oxides were 0.9 eV from measured absorption, photoemission and detrapping energies (root mean square), which misses our bar of 0.6, though an absorption also has the attraction that these leave out. The error in a change was 1.2 eV, against 2.1 for predicting none. HSE06's thermodynamic levels in two silicate glasses failed against redox potentials in melts: under 80% of pairs were in order, and changes were worse than predicting none. A melt compensates each charge and these cells don't, and the errors follow the defect's charge, by about 1 eV for each unit.", "definitions": "A level is the Fermi level at which two relaxed charges are equal in energy, whatever barrier lies between them. A vertical level keeps the atoms of its first charge, and has no attraction between electron and hole. Each method's edges are its own highest filled and lowest empty levels of the same cell with nothing added. They can be tail states, and they and the film's own traps can lie on the miscoordinated atoms that a fast quench leaves. U is the level at which a charge gains an electron less that at which it loses one. It is given only at sites where every carrier is on or beside the defect, and the spin on the Ni changes in both steps with no bond between anions made or broken, so its mean needn't be the difference of the mean levels. A carrier counts as spread if under about half of it lies in a sphere of 15 atoms' volume. So small a cell can't hold a shallow, hydrogen-like state. A state with no unpaired electron is spin-restricted. Each method has its own state of each charge, which is the lowest that it found, except that one with a spread carrier has to be 0.7 eV lower to count, and one with a carrier trapped elsewhere 0.5 eV. Charges that weren't tried can be lower, as the film itself can trap further carriers. A bond is any contact within 0.45 Å of the covalent radii's sum that no third atom bridges at over 80°. Formation energies have the Fermi level at the method's own valence edge, and exchange atoms with fcc Ni and tetragonal In. They leave out what the glass itself gained, where undoing the defect shows a gain. If the Ni held all the change, its formal valence would be the charge plus 3. An atom's spin or share is that in its Voronoi cell.", "charges_tried": ["+1", "0", "−1", "−2"], "site": "5 of 6", "place_angstrom": [6.56, 4.03, 5.97], "bonds_of_the_In_that_was_there_in_r2scan": "O at 2.05, O at 2.13, O at 2.13, O at 2.19, O at 2.27 Å", "the_host_cells_atoms_by_number_of_bonds_in_r2scan": {"Ga": {"4": 8, "5": 6, "6": 1}, "In": {"5": 9, "6": 6}, "O": {"3": 26, "4": 33, "5": 1}, "Zn": {"4": 9, "5": 6}}, "structure_before_relaxing_made_from_the_r2scan_host": {"lattice_angstrom": [[10.6, -0.059, 0.395], [-0.066, 11.175, 0.141], [0.393, 0.138, 10.858]], "positions_angstrom": {"Ga1": [1.38, 1.58, 4.5], "Ga2": [7.53, 7.0, 7.79], "Ga3": [9.62, 3.79, 11.62], "Ga4": [6.83, 8.03, 1.94], "Ga5": [9.24, 5.79, 5.77], "Ga6": [1.79, 3.6, 10.09], "Ga7": [7.7, 9.01, 9.91], "Ga8": [8.9, 9.95, 2.84], "Ga9": [10.63, 9.94, 10.48], "Ga10": [6.16, 10.02, 4.34], "Ga11": [10.18, 0.3, 7.82], "Ga12": [4.55, 5.73, 8.02], "Ga13": [0.6, 0.94, 1.08], "Ga14": [3.79, 7.86, 2.95], "Ga15": [2.96, 10.73, 3.1], "In16": [4.74, 8.88, 8.29], "In17": [4.04, 1.18, 6.01], "In18": [5.61, 6.95, 5.17], "In19": [6.97, 5.19, 2.85], "In20": [2.23, 6.42, 6.03], "In21": [8.05, 1.34, 9.71], "In22": [4.73, 2.64, 8.94], "In23": [10.04, 5.07, 8.82], "In24": [2.7, 0.05, 8.93], "In25": [8.59, 1.82, 3.44], "In26": [10.65, 8.45, 7.77], "In27": [0.81, 7.82, 3.64], "In28": [9.82, 7.12, 0.9], "In29": [0.23, 4.5, 3.02], "O30": [0.6, 2.84, 11.37], "O31": [8.21, 6.08, 9.19], "O32": [2.21, 4.14, 2.46], "O33": [0.51, 6.43, 2.05], "O34": [2.48, 11.25, 4.87], "O35": [0.88, 3.6, 8.49], "O36": [1.32, 8.24, 10.39], "O37": [10.33, 5.34, 10.89], "O38": [8.12, 6.76, 2.06], "O39": [5.58, 7.15, 3.04], "O40": [2.74, 2.77, 5.14], "O41": [0.54, 1.57, 6.31], "O42": [2.83, 6.67, 3.99], "O43": [5.39, 4.55, 9.18], "O44": [3.86, 10.44, 7.25], "O45": [8.47, 1.33, 7.61], "O46": [1.84, 1.09, 2.49], "O47": [6.68, 8.7, 5.5], "O48": [3.15, 2.37, 10.46], "O49": [8.86, 3.96, 2.55], "O50": [7.97, 11.05, 4.67], "O51": [1.2, -0.35, -0.07], "O52": [6.78, 8.56, 8.34], "O53": [3.13, 1.77, 7.86], "O54": [9.65, 8.81, 4.06], "O55": [5.58, 0.54, 4.77], "O56": [8.51, 3.34, 10.25], "O57": [6.19, 5.92, 7.02], "O58": [2.16, 9.14, 2.52], "O59": [5.65, 2.38, 6.96], "O60": [4.06, 10.01, 10.06], "O61": [4.07, 7.58, 6.56], "O62": [4.29, 9.35, 4.07], "O63": [10.51, 2.56, 4.36], "O64": [3.48, 7.29, 1.2], "O65": [7.12, 10.67, 10.28], "O66": [7.86, 2.65, 5.19], "O67": [10.95, 5.73, 5.14], "O68": [5.98, 4.92, 0.96], "O69": [9.68, 0.44, 2.34], "O70": [9.35, 9.18, 1.2], "O71": [4.34, 11.2, 1.99], "O72": [1.4, 8.38, 5.66], "O73": [4.21, 7.08, 9.25], "O74": [0.95, 6.62, 7.83], "O75": [9.0, 7.33, 6.73], "O76": [7.11, 1.85, 1.99], "O77": [5.32, 4.84, 4.45], "O78": [6.61, 8.07, 11.09], "O79": [1.01, 10.21, 8.31], "O80": [9.51, 10.02, 7.08], "O81": [9.87, 11.61, 9.85], "O82": [7.02, 9.69, 2.68], "O83": [9.47, 8.56, 9.65], "O84": [2.6, 5.19, 10.42], "O85": [4.55, 2.83, 2.53], "O86": [6.02, 1.85, 10.33], "O87": [9.13, 4.42, 7.02], "O88": [7.72, 5.6, 4.8], "O89": [3.25, 4.88, 7.04], "Zn90": [2.38, 8.95, 0.52], "Zn91": [7.26, 0.97, 6.08], "Zn92": [7.14, 4.77, 10.0], "Zn93": [3.66, 4.05, 3.83], "Zn94": [3.07, 9.4, 5.75], "Zn95": [8.57, 9.28, 5.63], "Zn96": [1.99, 3.18, 6.99], "Zn97": [5.28, 6.62, 10.97], "Zn98": [5.12, -0.26, 0.12], "Zn99": [5.55, 1.21, 2.92], "Zn100": [2.28, 5.76, 1.36], "Zn101": [5.82, 2.95, 1.01], "Zn102": [2.97, 2.49, 1.53], "Zn103": [9.54, 2.65, 6.36], "Zn104": [2.14, 6.77, 9.43], "Ni105": [6.56, 4.03, 5.97]}}, "gap_in_hse06_ev": 2.5, "gap_in_r2scan_ev": 1.34, "levels": [{"charges": "+1/0", "above_valence_edge_in_hse06_ev": 0.84, "below_conduction_edge_in_hse06_ev": 1.66, "above_valence_edge_in_r2scan_ev": -0.09, "notes_on_hse06": ["Here a carrier lies mainly on the film's atoms beyond the defect's first neighbours at charge +1, in a trap that the film has anyway or that the defect made."]}, {"charges": "0/−1", "above_valence_edge_in_hse06_ev": 0.89, "below_conduction_edge_in_hse06_ev": 1.61, "above_valence_edge_in_r2scan_ev": 0.62}, {"charges": "−1/−2", "above_valence_edge_in_hse06_ev": null, "below_conduction_edge_in_hse06_ev": null, "notes_on_hse06": ["Here there is no value, as a carrier is spread over the cell at charge −2."]}], "vertical_levels": [{"from_charge": "0", "to_charge": "−1", "above_valence_edge_in_hse06_ev": 2.24, "below_conduction_edge_in_hse06_ev": 0.27}], "states_in_hse06": [{"charge": "+1", "unpaired_electrons": 2, "carriers": "some trapped elsewhere in the film", "lowest_of_the_charges_tried_at_fermi_levels": "below 0.84 eV", "formation_energy_in_r2scan_ev": 2.64, "correction_included_in_hse06_ev": 0.04, "bonds_of_the_added_Ni": "O at 1.81, O at 1.87, O at 1.96, O at 2.01, O at 2.14 Å", "atoms_with_most_spin": [{"atom": "Ni105", "spin": 0.99}, {"atom": "O50", "spin": 0.87, "from_the_added_atom_angstrom": 4.4, "bonds": "Zn at 2.08, Zn at 2.30, In at 2.33 Å"}, {"atom": "O77", "spin": 0.12, "from_the_added_atom_angstrom": 2.0, "bonds": "Ni at 1.96, Zn at 1.96, In at 2.21, In at 2.22 Å"}], "other_minima": [{"uncorrected_energy_over_this_in_hse06_ev": 0.49, "unpaired_electrons": 4}, {"uncorrected_energy_over_this_in_hse06_ev": 0.77, "unpaired_electrons": 0, "carriers": "on or beside the defect"}], "unpaired_electrons_tried_in_either_method": [0, 2, 4], "starts": {"HSE06": 3, "r²SCAN": 19}, "largest_force_ev_per_angstrom": 0.035, "relaxed_positions_of_atoms_that_moved_over_0.15_angstrom": {"Ga2": [7.44, 6.9, 7.7], "Ga10": [5.9, 9.82, 4.34], "In18": [5.31, 6.83, 5.16], "In25": [8.62, 1.99, 3.46], "In27": [0.64, 7.92, 3.63], "O31": [8.2, 6.0, 9.06], "O38": [8.17, 6.82, 2.23], "O42": [3.22, 6.48, 4.19], "O47": [6.56, 8.57, 5.48], "O50": [8.06, 11.28, 4.89], "O54": [9.55, 8.98, 4.09], "O55": [5.71, 0.42, 4.77], "O57": [6.11, 5.82, 6.9], "O59": [5.68, 2.62, 6.74], "O61": [3.96, 7.67, 6.62], "O62": [4.14, 9.29, 4.07], "O77": [5.47, 4.75, 4.41], "O87": [9.48, 4.41, 7.05], "O88": [7.77, 5.31, 4.9], "Zn91": [7.15, 1.19, 6.24], "Zn95": [8.41, 9.15, 5.68], "Ni105": [6.68, 4.08, 5.79]}}, {"charge": "0", "unpaired_electrons": 1, "carriers": "on or beside the defect", "lowest_of_the_charges_tried_at_fermi_levels": "above 0.84 eV and below 0.89 eV", "formation_energy_in_r2scan_ev": 2.54, "bonds_of_the_added_Ni": "O at 1.82, O at 1.88, O at 1.95, O at 1.97, O at 2.17 Å", "atoms_with_most_spin": [{"atom": "Ni105", "spin": 0.99}, {"atom": "O77", "spin": 0.11, "from_the_added_atom_angstrom": 1.9, "bonds": "Ni at 1.95, Zn at 1.97, In at 2.22, In at 2.25 Å"}], "other_minima": [{"uncorrected_energy_over_this_in_hse06_ev": 0.12, "unpaired_electrons": 3}], "unpaired_electrons_tried_in_either_method": [1, 3], "starts": {"HSE06": 2, "r²SCAN": 16}, "largest_force_ev_per_angstrom": 0.036, "relaxed_positions_of_atoms_that_moved_over_0.15_angstrom": {"In18": [5.39, 6.89, 5.15], "O31": [8.22, 6.02, 9.04], "O38": [8.18, 6.77, 2.21], "O42": [3.23, 6.51, 4.17], "O59": [5.66, 2.67, 6.77], "O77": [5.47, 4.76, 4.44], "O87": [9.5, 4.39, 7.06], "O88": [7.8, 5.27, 4.91], "Ni105": [6.68, 4.05, 5.8]}}, {"charge": "−1", "unpaired_electrons": 2, "carriers": "on or beside the defect", "lowest_of_the_charges_tried_at_fermi_levels": "above 0.89 eV", "formation_energy_in_r2scan_ev": 3.16, "correction_included_in_hse06_ev": 0.22, "bonds_of_the_added_Ni": "O at 1.93, O at 2.00, O at 2.12, O at 2.17, O at 2.24 Å", "atoms_with_most_spin": [{"atom": "Ni105", "spin": 1.75}], "unpaired_electrons_tried_in_either_method": [0, 2], "starts": {"HSE06": 1, "r²SCAN": 12}, "largest_force_ev_per_angstrom": 0.038, "relaxed_positions_of_atoms_that_moved_over_0.15_angstrom": {"O87": [9.34, 4.45, 7.04], "Zn91": [7.14, 1.14, 6.11], "Ni105": [6.61, 4.09, 5.83]}}, {"charge": "−2", "unpaired_electrons": 3, "carriers": "some spread over the cell", "bonds_of_the_added_Ni": "O at 1.93, O at 2.00, O at 2.12, O at 2.17, O at 2.21 Å", "atoms_with_most_spin": [{"atom": "Ni105", "spin": 1.75}], "other_minima": [{"uncorrected_energy_over_this_in_hse06_ev": 0.01, "unpaired_electrons": 1}], "unpaired_electrons_tried_in_either_method": [1, 3], "starts": {"HSE06": 4, "r²SCAN": 13}, "largest_force_ev_per_angstrom": 0.031, "relaxed_positions_of_atoms_that_moved_over_0.15_angstrom": {"O87": [9.33, 4.45, 7.04], "Zn91": [7.14, 1.14, 6.11], "Ni105": [6.6, 4.09, 5.84]}}]}